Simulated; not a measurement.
{"formula": "YRh4Ga3", "space_group": "R-3m", "property": "Bader charges", "method": {"name": "r²SCAN, with Bader's analysis of the density", "program": "our DFT code", "known_error": "In our tests on over 100 crystals, our DFT code's and VASP's mean charges of an element differed by 0.01 e in the median, and by about 0.3 e at most, in perchlorates, where our DFT code's match a calculation with all the electrons."}, "notes": ["Sites are numbered by element in the order of the structure's list, and are given only where an element's atoms differ by 0.05 e or more.", "A Bader charge is not an oxidation state: in a salt it's usually smaller, and in an alloy it also counts how the atoms share the space.", "Our own script averages the atoms' charges, and gives any maximum of the density on a bond between two like atoms of a non-metal or metalloid to those atoms.", "Electrons between the atoms, as in an electride, count as an atom's unless the density has a maximum there."], "structure": {"cell": {"a": 4.352, "c": 22.068}, "sites": [["Y", "3a", 0, 0, 0], ["Rh", "6c", 0, 0, 0.1303], ["Rh", "6c", 0, 0, 0.3886], ["Ga", "3b", 0, 0, 0.5], ["Ga", "6c", 0, 0, 0.2479]], "relaxed_in": "r²SCAN", "starting_structure": "a calculated one from the Alexandria database"}, "values": {"mean_charges_e": {"Y": 1.63, "Rh": -0.77, "Ga": 0.49}, "charges_of_unlike_sites_e": {"Rh1": -0.64, "Rh2": -0.91, "Ga1": 0.65, "Ga2": 0.41}, "mean_basin_volumes_Å3": {"Y": 12.9, "Rh": 17.8, "Ga": 12.2}}, "ground_state": {"method": "r²SCAN", "program": "our DFT code", "energy_above_hull_meV_per_atom": 23, "magnetic_order": "none"}, "run_times": {"this_property": ["Our DFT code, r²SCAN single point with Bader charges (8 atoms, 864 k-points): 27 s on 4 vCPUs (AMD EPYC)."]}}